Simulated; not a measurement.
{"formula": "C16H14N2O4Zn", "space_group": "P-1", "property": "relaxed structure and formation energy", "method": {"name": "r²SCAN+rVV10", "program": "dft", "known_error": "On molecular and organic crystals with hydrogen in our tests, none with a Hubbard U, it put 14 formation energies 0.1 eV per atom below their measured enthalpies, and made volumes 5% too small, on average. Its competing phases and elements may have used any of our builds. Put on one zero, their energies agreed within 0.13 meV per atom in nine of ten, but about one magnetic run in fifty ended in another state."}, "notes": ["The hull is built from a list of measured and predicted phases of these elements, in the same method. Most of those were relaxed by a learned potential and then loosely by DFT, which in a few left the potential's cell as it was.", "The formation energy leaves out zero-point energy, which matters with so much hydrogen.", "An organic compound can lie far above the hull and still keep, since its bonds change only over high barriers.", "The groups are judged by their atoms' distances, and leave out bonds to metals.", "A label such as N1 counts that element's sites, in the structure's order.", "The formation energy is relative to N₂ molecules, H₂ molecules, hcp Zn, graphite and O₂ molecules.", "Our list of phases has no other structure of this formula, so none was compared.", "The gap in r²SCAN+rVV10 is typically 20 to 30% too narrow, by our tests."], "values": {"formation_energy_eV_per_atom": -0.261, "energy_above_hull_meV_per_atom": 189, "cohesive_energy_eV_per_atom": 5.09, "band_gap_eV": 3.1, "gap_is_direct": false, "least_direct_gap_eV": 3.13, "density_g_per_cm3": 1.6, "volume_Å3_per_atom": 10.2, "magnetic_order": "none", "covalent_groups_of_non_metals_per_formula_unit": {"C12H12N2": 1, "C4H2O4": 1}, "dimensions_of_bonding": 3, "is_polar": false, "nearest_neighbours_Å": {"H–C": 1.08, "C–O": 1.26, "C–C": 1.33, "N–C": 1.34, "Zn–O": 2.04}, "neighbours": {"N1 and N2": "2 C at 1.34 Å (119° apart) and 1 Zn at 2.06 to 2.07 Å", "H1, H2, H3, H4, H5, H6, H7, H8, H9, H10, H11, H12, H13 and H14": "1 C at 1.08 to 1.10 Å", "Zn": "4 O at 2.04 to 2.39 Å and 2 N at 2.06 and 2.07 Å", "C1, C4, C9, C10, C13 and C14": "1 H at 1.08 to 1.09 Å and 2 C at 1.33 to 1.48 Å (C–C–C 119 to 123°)", "C2 and C8": "2 O at 1.26 to 1.27 Å (121 to 122° apart) and 1 C at 1.48 Å", "C3, C5, C6 and C7": "1 H at 1.08 to 1.09 Å, 1 N at 1.34 Å and 1 C at 1.38 to 1.39 Å (N–C–C 122 to 123°)", "C11 and C12": "3 C at 1.39 to 1.50 Å", "C15 and C16": "2 H at 1.09 to 1.10 Å (107 to 110° apart) and 2 C at 1.49 to 1.54 Å (C–C–C 111 to 113°)", "O1, O3 and O4": "1 C at 1.26 to 1.27 Å and 1 Zn at 2.04 to 2.19 Å (C–O–Zn 87 to 97°)", "O2": "1 C at 1.26 Å and 1 Zn at 2.39 Å (C–O–Zn 81°)"}, "shortest_distances_of_other_pairs_Å": {"Zn–C": 2.46}, "lowest_mixture_of_other_formulas": [{"formula": "C", "share_of_atoms": 0.419}, {"formula": "NH3·H2O", "space_group": "Pbca", "share_of_atoms": 0.378, "formation_energy_eV_per_atom": -0.675}, {"formula": "H2O", "space_group": "R-3", "share_of_atoms": 0.081, "formation_energy_eV_per_atom": -1.067, "structure_is_from": "the Materials Project"}, {"formula": "CH4", "space_group": "I-43m", "share_of_atoms": 0.068, "formation_energy_eV_per_atom": -0.258, "structure_is_from": "the Materials Project"}, {"formula": "ZnO", "space_group": "P6_3mc", "share_of_atoms": 0.054, "formation_energy_eV_per_atom": -1.665, "structure_is_from": "the Materials Project"}], "energy_above_that_mixture_meV_per_atom": 189}, "structure": {"cell": {"a": 8.08, "b": 8.883, "c": 11.086, "alpha": 92.65, "beta": 106.83, "gamma": 95.98}, "sites": [["N", "2i", 0.1259, 0.2564, 0.1545], ["N", "2i", 0.1444, 0.5524, 0.316], ["H", "2i", 0.0676, 0.7908, 0.0138], ["H", "2i", 0.1254, 0.1115, 0.6043], ["H", "2i", 0.125, 0.0993, 0.8725], ["H", "2i", 0.1544, 0.518, 0.5012], ["H", "2i", 0.157, 0.6011, 0.1382], ["H", "2i", 0.333, 0.2949, 0.3169], ["H", "2i", 0.369, 0.7396, 0.5929], ["H", "2i", 0.3539, 0.1019, 0.4733], ["H", "2i", 0.3745, 0.8296, 0.2157], ["H", "2i", 0.415, 0.062, 0.8734], ["H", "2i", 0.4074, 0.8416, 0.0018], ["H", "2i", 0.4289, 0.0135, 0.6139], ["H", "2i", 0.4568, 0.5572, 0.1189], ["H", "2i", 0.4577, 0.814, 0.782], ["Zn", "2i", 0.0286, 0.6399, 0.7549], ["C", "2i", 0.0493, 0.0048, 0.5601], ["C", "2i", 0.0625, 0.8726, 0.6374], ["C", "2i", 0.0687, 0.2022, 0.0333], ["C", "2i", 0.1757, 0.1418, 0.9711], ["C", "2i", 0.2041, 0.591, 0.4407], ["C", "2i", 0.2056, 0.638, 0.2383], ["C", "2i", 0.2926, 0.2485, 0.2191], ["C", "2i", 0.3022, 0.543, 0.8667], ["C", "2i", 0.3268, 0.7155, 0.4913], ["C", "2i", 0.3279, 0.7645, 0.2823], ["C", "2i", 0.3497, 0.1358, 0.037], ["C", "2i", 0.393, 0.8053, 0.4119], ["C", "2i", 0.407, 0.188, 0.1647], ["C", "2i", 0.4692, 0.4919, 0.9371], ["C", "2i", 0.4694, 0.0618, 0.5364], ["C", "2i", 0.4745, 0.0766, 0.9756], ["O", "2i", 0.0429, 0.2478, 0.405], ["O", "2i", 0.1766, 0.8834, 0.7433], ["O", "2i", 0.2032, 0.5922, 0.9264], ["O", "2i", 0.2621, 0.54, 0.7477]], "relaxed_in": "r²SCAN+rVV10", "before_relaxation": {"source": "a measured one from the Crystallography Open Database", "space_group": "P-1", "cell": {"a": 8.165, "b": 8.893, "c": 11.26, "alpha": 92.33, "beta": 107.64, "gamma": 95.66}, "sites": [["N", "2i", 0.1296, 0.257, 0.1536], ["N", "2i", 0.1483, 0.5511, 0.3154], ["H", "2i", 0.045, 0.789, 0.0084], ["H", "2i", 0.1092, 0.0999, 0.5963], ["H", "2i", 0.134, 0.109, 0.887], ["H", "2i", 0.1612, 0.532, 0.4926], ["H", "2i", 0.1727, 0.6093, 0.153], ["H", "2i", 0.333, 0.286, 0.299], ["H", "2i", 0.3611, 0.7411, 0.5768], ["H", "2i", 0.3663, 0.0988, 0.4775], ["H", "2i", 0.3729, 0.8206, 0.2283], ["H", "2i", 0.4184, 0.065, 0.8846], ["H", "2i", 0.4213, 0.8492, 0.0058], ["H", "2i", 0.4352, 0.0176, 0.6045], ["H", "2i", 0.469, 0.5569, 0.1073], ["H", "2i", 0.473, 0.814, 0.7885], ["Zn", "2i", 0.0255, 0.642, 0.7567], ["C", "2i", 0.0466, 0.005, 0.5596], ["C", "2i", 0.0577, 0.8738, 0.6387], ["C", "2i", 0.0726, 0.204, 0.0333], ["C", "2i", 0.1778, 0.1436, 0.9725], ["C", "2i", 0.2051, 0.5914, 0.4383], ["C", "2i", 0.2119, 0.6366, 0.2403], ["C", "2i", 0.2958, 0.2465, 0.2171], ["C", "2i", 0.2991, 0.5427, 0.8677], ["C", "2i", 0.3249, 0.716, 0.4892], ["C", "2i", 0.332, 0.7627, 0.2849], ["C", "2i", 0.3507, 0.136, 0.0376], ["C", "2i", 0.3932, 0.8051, 0.4122], ["C", "2i", 0.4084, 0.1864, 0.1638], ["C", "2i", 0.4674, 0.4911, 0.9383], ["C", "2i", 0.4697, 0.0621, 0.5352], ["C", "2i", 0.4739, 0.0768, 0.9762], ["O", "2i", 0.0467, 0.2457, 0.403], ["O", "2i", 0.1694, 0.8851, 0.7442], ["O", "2i", 0.2033, 0.5925, 0.9269], ["O", "2i", 0.2565, 0.539, 0.7507]]}}, "measured": ["Measured at 100 K: a = 8.165 Å, b = 8.893 Å, c = 11.260 Å, α = 92.33°, β = 107.64° and γ = 95.66° (Aggarwal et al., Chemical communications (Cambridge, England), 2017; COD 7119418). The relaxed volume is 2.4% smaller. In the measured cell, the relaxed fractional coordinates put every atom but H within 0.07 Å of its measured place, and every H within 0.22 Å. A measured place of H is often rough, above all where it was found with X-rays, which hardly see H and put it too near the atom that it is bonded to."], "notes_on_the_results": {"notes": ["DFT reaches this structure both by itself and after a learned potential has taken the relaxation's first steps. No distortion of lower symmetry was looked for, except any that an order of spins or orbitals brings, so the crystal may be unstable against one.", "No moments survive from a start with parallel spins.", "The band gap is indirect, from the zone-boundary point k = (0.5, −0.5, 0) to the zone-boundary point k = (0, 0.5, 0). The least direct gap lies at the zone-boundary point k = (0.5, −0.5, 0). Here k is in the reciprocal axes of the conventional cell."]}, "run_times": {"relaxation_and_ground_state": ["The learned potential PET-MAD, first guess at the structure, which DFT may not use (74 atoms): 42 s on 4 vCPUs (Intel Xeon).", "r²SCAN+rVV10 single point, 3 runs (74 atoms): from 15 s (12 k-points, spin-polarised) to 23 s (60 k-points) on 16 vCPUs (AMD EPYC), summing to 55 s.", "r²SCAN+rVV10 relaxation, 2 runs (74 atoms, 12 k-points): 34 s (10 steps) and 41 s (12 steps) on 16 vCPUs (AMD EPYC).", "r²SCAN+rVV10 single point with band energies, 2 runs (74 atoms, 12 k-points): 31 s (bands at 45 k-points) and 39 s (bands at 95 k-points) on 16 vCPUs (AMD EPYC).", "Together these used 56 vCPU-minutes."]}}